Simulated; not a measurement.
{"formula": "C8H12Br2O4", "space_group": "P2_1/c", "property": "Bader charges", "method": {"name": "r²SCAN+rVV10, with Bader's analysis of the density", "program": "our DFT code", "known_error": "In our tests on over 100 crystals, our DFT code's and VASP's mean charges of an element differed by 0.01 e in the median, and by about 0.3 e at most, in perchlorates, where our DFT code's match a calculation with all the electrons."}, "notes": ["Sites are numbered by element in the order of the structure's list, and are given only where an element's atoms differ by 0.05 e or more.", "A Bader charge is not an oxidation state: in a salt it's usually smaller, and in an alloy it also counts how the atoms share the space.", "Our own script averages the atoms' charges, and gives any maximum of the density on a bond between two like atoms of a non-metal or metalloid to those atoms.", "The remaining notes are on the crystal's structure and ground state.", "In a crystal of molecules, the gap in r²SCAN+rVV10 was typically 35 to 45% narrower than by G₀W₀ in our tests."], "values": {"mean_charges_e": {"C": 0.53, "H": 0.07, "O": -1.19, "Br": -0.12}, "charges_of_unlike_sites_e": {"C1": -0.01, "C2": 0.03, "C3": 1.68, "C4": 0.4, "H1": 0.05, "H2": 0.11, "H3": 0.07, "H4": 0.04, "H5": 0.06, "H6": 0.07, "O1": -1.15, "O2": -1.23}, "mean_basin_volumes_Å3": {"C": 7.5, "H": 6.3, "O": 15.9, "Br": 34.5}}, "structure": {"cell": {"a": 4.365, "b": 11.834, "c": 10.459, "beta": 90.84}, "sites": [["C", "4e", 0.0575, 0.0017, 0.3161], ["C", "4e", 0.0706, 0.0411, 0.4532], ["C", "4e", 0.2302, 0.0796, 0.2286], ["C", "4e", 0.2939, 0.1398, 0.0171], ["H", "4e", 0.0561, 0.6211, 0.0456], ["H", "4e", 0.1754, 0.0119, 0.7186], ["H", "4e", 0.1817, 0.124, 0.9256], ["H", "4e", 0.3072, 0.0609, 0.4805], ["H", "4e", 0.2836, 0.2291, 0.0417], ["H", "4e", 0.5322, 0.1122, 0.0167], ["O", "4e", 0.1243, 0.0745, 0.1089], ["O", "4e", 0.4451, 0.1373, 0.2637], ["Br", "4e", 0.2585, 0.6476, 0.7928]], "relaxed_in": "r²SCAN+rVV10", "starting_structure": "a measured one from the Crystallography Open Database"}, "ground_state": {"method": "r²SCAN+rVV10", "program": "our DFT code", "energy_above_hull_meV_per_atom": 206, "magnetic_order": "none"}, "notes_on_the_results": {"notes": ["The remaining notes are on the crystal's structure and ground state.", "Its volume ends 7% smaller than in the measured structure from which it began. The calculation leaves out thermal and zero-point expansion."]}, "run_times": {"this_property": ["Our DFT code, r²SCAN+rVV10 single point with Bader charges (52 atoms, 84 k-points): 29 s on 16 vCPUs (AMD EPYC)."]}}